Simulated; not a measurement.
{"formula": "Ba2HgS5", "space_group": "Pnma", "property": "infrared spectrum", "method": {"name": "r²SCAN+rVV10, from the harmonic vibrations at Γ and the Born charges, with the response to a field in r²SCAN", "program": "dft", "known_error": "In our tests of r²SCAN on 200 measured infrared and Raman lines of 41 crystals, half of the frequencies were within 1.6% and nine in ten within 7%, soft ones worst, but no intensity was compared with a measurement."}, "notes": ["By symmetry, the optical modes are 14Ag + 10B1g + 14B2g + 10B3g, seen in Raman spectra alone; 13B1u + 9B2u + 13B3u, seen in infrared spectra alone; and 10Au, seen in neither.", "Only a few kinds of bond are examined in naming a mode's motion, so it may also stretch others.", "The lines are at their harmonic, transverse frequencies. Stability away from Γ wasn't calculated. Intensities are areas, averaged over directions and for a mole of the formula as it's written. A relative one has the largest as 100, and is null where symmetry forbids the line. Brackets give the direction of the field that is absorbed. Only the main shares of the kinetic energy are given.", "The values leave out spin–orbit coupling.", "The remaining notes are on the crystal's structure and ground state.", "The gap in r²SCAN+rVV10 is typically 20 to 30% too narrow, by our tests."], "caution": "Some of these results are doubtful; see the notes after them.", "values": {"infrared_active_lines": 35, "strongest_line_cm-1": 355, "its_intensity_km_per_mol": 228, "total_intensity_km_per_mol": 1460, "highest_polar_longitudinal_frequency_cm-1": 465, "lines": [{"frequency_cm-1": 37, "symmetry": "B3g", "relative_intensity": null, "raman_active": true, "kinetic_energy": "Ba 82%, S 17%"}, {"frequency_cm-1": 42, "symmetry": "Au", "relative_intensity": null, "raman_active": false, "kinetic_energy": "Hg 98%"}, {"frequency_cm-1": 42, "symmetry": "B3g", "relative_intensity": null, "raman_active": true, "kinetic_energy": "Hg 91%"}, {"frequency_cm-1": 43, "symmetry": "Ag", "relative_intensity": null, "raman_active": true, "kinetic_energy": "Hg 49%, Ba 38%"}, {"frequency_cm-1": 45, "symmetry": "B1g", "relative_intensity": null, "raman_active": true, "kinetic_energy": "Hg 99%"}, {"frequency_cm-1": 47, "symmetry": "B2g", "relative_intensity": null, "raman_active": true, "kinetic_energy": "Hg 89%"}, {"frequency_cm-1": 49, "symmetry": "B3u (∥ a)", "relative_intensity": 0, "raman_active": false, "kinetic_energy": "Hg 90%"}, {"frequency_cm-1": 50, "symmetry": "Ag", "relative_intensity": null, "raman_active": true, "kinetic_energy": "Hg 55%, Ba 34%"}, {"frequency_cm-1": 50, "symmetry": "B2g", "relative_intensity": null, "raman_active": true, "kinetic_energy": "Hg 81%, S 15%"}, {"frequency_cm-1": 51, "symmetry": "B2u (∥ b)", "relative_intensity": 0, "raman_active": false, "kinetic_energy": "Hg 67%, Ba 22%"}, {"frequency_cm-1": 52, "symmetry": "B1u (∥ c)", "relative_intensity": 0, "raman_active": false, "kinetic_energy": "Hg 72%"}, {"frequency_cm-1": 58, "symmetry": "Ag", "relative_intensity": null, "raman_active": true, "kinetic_energy": "Hg 65%, S 20%, Ba 16%"}, {"frequency_cm-1": 59, "symmetry": "B2u (∥ b)", "relative_intensity": 0, "raman_active": false, "kinetic_energy": "Ba 86%"}, {"frequency_cm-1": 62, "symmetry": "Au", "relative_intensity": null, "raman_active": false, "kinetic_energy": "S 68%, Ba 31%", "motion": "shifts S₃ groups"}, {"frequency_cm-1": 65, "symmetry": "B1u (∥ c)", "relative_intensity": 0, "raman_active": false, "kinetic_energy": "Hg 63%, Ba 23%"}, {"frequency_cm-1": 67, "symmetry": "B1g", "relative_intensity": null, "raman_active": true, "kinetic_energy": "Ba 82%, S 18%"}, {"frequency_cm-1": 67, "symmetry": "Au", "relative_intensity": null, "raman_active": false, "kinetic_energy": "Ba 88%"}, {"frequency_cm-1": 72, "symmetry": "B1g", "relative_intensity": null, "raman_active": true, "kinetic_energy": "Ba 94%"}, {"frequency_cm-1": 73, "symmetry": "B3u (∥ a)", "relative_intensity": 2, "raman_active": false, "kinetic_energy": "Hg 45%, Ba 37%, S 18%"}, {"frequency_cm-1": 77, "symmetry": "Ag", "relative_intensity": null, "raman_active": true, "kinetic_energy": "Ba 75%, S 22%"}, {"frequency_cm-1": 79, "symmetry": "B2u (∥ b)", "relative_intensity": 28, "raman_active": false, "kinetic_energy": "S 74%, Ba 25%", "motion": "shifts S₃ groups"}, {"frequency_cm-1": 80, "symmetry": "B3g", "relative_intensity": null, "raman_active": true, "kinetic_energy": "Ba 80%"}, {"frequency_cm-1": 81, "symmetry": "B2u (∥ b)", "relative_intensity": 1, "raman_active": false, "kinetic_energy": "Ba 80%, S 20%"}, {"frequency_cm-1": 82, "symmetry": "B1u (∥ c)", "relative_intensity": 0, "raman_active": false, "kinetic_energy": "Ba 80%, S 16%"}, {"frequency_cm-1": 83, "symmetry": "B1g", "relative_intensity": null, "raman_active": true, "kinetic_energy": "Ba 94%"}, {"frequency_cm-1": 84, "symmetry": "B3g", "relative_intensity": null, "raman_active": true, "kinetic_energy": "S 53%, Ba 47%"}, {"frequency_cm-1": 84, "symmetry": "Au", "relative_intensity": null, "raman_active": false, "kinetic_energy": "Ba 97%"}, {"frequency_cm-1": 85, "symmetry": "Ag", "relative_intensity": null, "raman_active": true, "kinetic_energy": "Ba 85%"}, {"frequency_cm-1": 85, "symmetry": "Au", "relative_intensity": null, "raman_active": false, "kinetic_energy": "Ba 63%, S 37%"}, {"frequency_cm-1": 91, "symmetry": "B1u (∥ c)", "relative_intensity": 1, "raman_active": false, "kinetic_energy": "Ba 83%"}, {"frequency_cm-1": 98, "symmetry": "B3u (∥ a)", "relative_intensity": 3, "raman_active": false, "kinetic_energy": "S 65%, Ba 26%", "motion": "shifts S₃ groups"}, {"frequency_cm-1": 98, "symmetry": "B1g", "relative_intensity": null, "raman_active": true, "kinetic_energy": "S 84%, Ba 16%", "motion": "shifts S₃ groups"}, {"frequency_cm-1": 107, "symmetry": "B3g", "relative_intensity": null, "raman_active": true, "kinetic_energy": "Ba 58%, S 42%"}, {"frequency_cm-1": 107, "symmetry": "B2g", "relative_intensity": null, "raman_active": true, "kinetic_energy": "Ba 91%"}, {"frequency_cm-1": 113, "symmetry": "B2g", "relative_intensity": null, "raman_active": true, "kinetic_energy": "Ba 87%"}, {"frequency_cm-1": 120, "symmetry": "B2g", "relative_intensity": null, "raman_active": true, "kinetic_energy": "Ba 89%"}, {"frequency_cm-1": 120, "symmetry": "B1u (∥ c)", "relative_intensity": 42, "raman_active": false, "kinetic_energy": "S 79%, Ba 20%", "motion": "shifts S₃ groups"}, {"frequency_cm-1": 122, "symmetry": "B3u (∥ a)", "relative_intensity": 0, "raman_active": false, "kinetic_energy": "Ba 94%"}, {"frequency_cm-1": 127, "symmetry": "B3u (∥ a)", "relative_intensity": 9, "raman_active": false, "kinetic_energy": "Ba 69%, S 30%"}, {"frequency_cm-1": 131, "symmetry": "B2g", "relative_intensity": null, "raman_active": true, "kinetic_energy": "S 86%", "motion": "shifts S₃ groups"}, {"frequency_cm-1": 131, "symmetry": "Ag", "relative_intensity": null, "raman_active": true, "kinetic_energy": "S 87%", "motion": "shifts S₃ groups"}, {"frequency_cm-1": 144, "symmetry": "B2u (∥ b)", "relative_intensity": 21, "raman_active": false, "kinetic_energy": "S 92%", "motion": "turns S₃ groups"}, {"frequency_cm-1": 145, "symmetry": "Au", "relative_intensity": null, "raman_active": false, "kinetic_energy": "S 86%", "motion": "turns S₃ groups"}, {"frequency_cm-1": 157, "symmetry": "B2g", "relative_intensity": null, "raman_active": true, "kinetic_energy": "S 93%", "motion": "shifts S₃ groups"}, {"frequency_cm-1": 157, "symmetry": "Ag", "relative_intensity": null, "raman_active": true, "kinetic_energy": "S 89%", "motion": "shifts S₃ groups"}, {"frequency_cm-1": 159, "symmetry": "B3g", "relative_intensity": null, "raman_active": true, "kinetic_energy": "S 96%", "motion": "turns S₃ groups"}, {"frequency_cm-1": 162, "symmetry": "B1g", "relative_intensity": null, "raman_active": true, "kinetic_energy": "S 99%"}, {"frequency_cm-1": 165, "symmetry": "B3u (∥ a)", "relative_intensity": 70, "raman_active": false, "kinetic_energy": "S 83%, Ba 17%"}, {"frequency_cm-1": 166, "symmetry": "B1g", "relative_intensity": null, "raman_active": true, "kinetic_energy": "S 95%", "motion": "turns S₃ groups"}, {"frequency_cm-1": 169, "symmetry": "B3g", "relative_intensity": null, "raman_active": true, "kinetic_energy": "S 87%"}, {"frequency_cm-1": 170, "symmetry": "B1u (∥ c)", "relative_intensity": 38, "raman_active": false, "kinetic_energy": "S 85%"}, {"frequency_cm-1": 172, "symmetry": "Au", "relative_intensity": null, "raman_active": false, "kinetic_energy": "S 97%"}, {"frequency_cm-1": 173, "symmetry": "B2u (∥ b)", "relative_intensity": 44, "raman_active": false, "kinetic_energy": "S 91%"}, {"frequency_cm-1": 176, "symmetry": "Ag", "relative_intensity": null, "raman_active": true, "kinetic_energy": "S 86%"}, {"frequency_cm-1": 177, "symmetry": "B3u (∥ a)", "relative_intensity": 23, "raman_active": false, "kinetic_energy": "S 91%"}, {"frequency_cm-1": 181, "symmetry": "B1u (∥ c)", "relative_intensity": 3, "raman_active": false, "kinetic_energy": "S 88%"}, {"frequency_cm-1": 187, "symmetry": "B2g", "relative_intensity": null, "raman_active": true, "kinetic_energy": "S 97%"}, {"frequency_cm-1": 194, "symmetry": "Au", "relative_intensity": null, "raman_active": false, "kinetic_energy": "S 96%"}, {"frequency_cm-1": 199, "symmetry": "B3g", "relative_intensity": null, "raman_active": true, "kinetic_energy": "S 99%", "motion": "turns S₃ groups"}, {"frequency_cm-1": 199, "symmetry": "B2u (∥ b)", "relative_intensity": 18, "raman_active": false, "kinetic_energy": "S 88%", "motion": "turns S₃ groups"}, {"frequency_cm-1": 199, "symmetry": "B1g", "relative_intensity": null, "raman_active": true, "kinetic_energy": "S 93%", "motion": "turns S₃ groups"}, {"frequency_cm-1": 200, "symmetry": "B1u (∥ c)", "relative_intensity": 99, "raman_active": false, "kinetic_energy": "S 87%"}, {"frequency_cm-1": 200, "symmetry": "Ag", "relative_intensity": null, "raman_active": true, "kinetic_energy": "S 87%"}, {"frequency_cm-1": 201, "symmetry": "B2u (∥ b)", "relative_intensity": 33, "raman_active": false, "kinetic_energy": "S 86%"}, {"frequency_cm-1": 205, "symmetry": "B2g", "relative_intensity": null, "raman_active": true, "kinetic_energy": "S 96%"}, {"frequency_cm-1": 207, "symmetry": "B3g", "relative_intensity": null, "raman_active": true, "kinetic_energy": "S 89%"}, {"frequency_cm-1": 210, "symmetry": "B3u (∥ a)", "relative_intensity": 2, "raman_active": false, "kinetic_energy": "S 99%"}, {"frequency_cm-1": 211, "symmetry": "Au", "relative_intensity": null, "raman_active": false, "kinetic_energy": "S 100%"}, {"frequency_cm-1": 211, "symmetry": "Ag", "relative_intensity": null, "raman_active": true, "kinetic_energy": "S 99%", "motion": "turns S₃ groups"}, {"frequency_cm-1": 212, "symmetry": "B2g", "relative_intensity": null, "raman_active": true, "kinetic_energy": "S 98%", "motion": "turns S₃ groups"}, {"frequency_cm-1": 216, "symmetry": "B1u (∥ c)", "relative_intensity": 0, "raman_active": false, "kinetic_energy": "S 100%", "motion": "turns S₃ groups"}, {"frequency_cm-1": 217, "symmetry": "B1g", "relative_intensity": null, "raman_active": true, "kinetic_energy": "S 98%"}, {"frequency_cm-1": 221, "symmetry": "B3u (∥ a)", "relative_intensity": 1, "raman_active": false, "kinetic_energy": "S 99%", "motion": "turns S₃ groups"}, {"frequency_cm-1": 226, "symmetry": "B1u (∥ c)", "relative_intensity": 1, "raman_active": false, "kinetic_energy": "S 100%"}, {"frequency_cm-1": 227, "symmetry": "B3u (∥ a)", "relative_intensity": 16, "raman_active": false, "kinetic_energy": "S 98%", "motion": "bends S₃ groups"}, {"frequency_cm-1": 234, "symmetry": "Ag", "relative_intensity": null, "raman_active": true, "kinetic_energy": "S 98%", "motion": "bends S₃ groups"}, {"frequency_cm-1": 236, "symmetry": "B2g", "relative_intensity": null, "raman_active": true, "kinetic_energy": "S 99%", "motion": "bends S₃ groups"}, {"frequency_cm-1": 320, "symmetry": "B3u (∥ a)", "relative_intensity": 7, "raman_active": false, "kinetic_energy": "S 98%", "motion": "stretches Hg–S"}, {"frequency_cm-1": 321, "symmetry": "B1u (∥ c)", "relative_intensity": 0, "raman_active": false, "kinetic_energy": "S 99%", "motion": "stretches Hg–S"}, {"frequency_cm-1": 322, "symmetry": "Ag", "relative_intensity": null, "raman_active": true, "kinetic_energy": "S 98%", "motion": "stretches Hg–S"}, {"frequency_cm-1": 327, "symmetry": "B2g", "relative_intensity": null, "raman_active": true, "kinetic_energy": "S 97%", "motion": "stretches Hg–S"}, {"frequency_cm-1": 355, "symmetry": "B2g", "relative_intensity": null, "raman_active": true, "kinetic_energy": "S 81%, Hg 19%", "motion": "stretches Hg–S"}, {"frequency_cm-1": 355, "symmetry": "B3u (∥ a)", "relative_intensity": 100, "raman_active": false, "kinetic_energy": "S 81%, Hg 19%", "motion": "stretches Hg–S"}, {"frequency_cm-1": 355, "symmetry": "Ag", "relative_intensity": null, "raman_active": true, "kinetic_energy": "S 81%, Hg 19%", "motion": "stretches Hg–S"}, {"frequency_cm-1": 362, "symmetry": "B1u (∥ c)", "relative_intensity": 3, "raman_active": false, "kinetic_energy": "S 80%, Hg 20%", "motion": "stretches Hg–S"}, {"frequency_cm-1": 453, "symmetry": "Ag", "relative_intensity": null, "raman_active": true, "kinetic_energy": "S 100%", "motion": "stretches S–S symmetrically"}, {"frequency_cm-1": 454, "symmetry": "B2g", "relative_intensity": null, "raman_active": true, "kinetic_energy": "S 100%", "motion": "stretches S–S symmetrically"}, {"frequency_cm-1": 457, "symmetry": "B3g", "relative_intensity": null, "raman_active": true, "kinetic_energy": "S 100%", "motion": "stretches S–S antisymmetrically"}, {"frequency_cm-1": 457, "symmetry": "B2u (∥ b)", "relative_intensity": 60, "raman_active": false, "kinetic_energy": "S 100%", "motion": "stretches S–S antisymmetrically"}, {"frequency_cm-1": 458, "symmetry": "Au", "relative_intensity": null, "raman_active": false, "kinetic_energy": "S 100%", "motion": "stretches S–S antisymmetrically"}, {"frequency_cm-1": 458, "symmetry": "B1g", "relative_intensity": null, "raman_active": true, "kinetic_energy": "S 100%", "motion": "stretches S–S antisymmetrically"}, {"frequency_cm-1": 461, "symmetry": "B3u (∥ a)", "relative_intensity": 4, "raman_active": false, "kinetic_energy": "S 100%", "motion": "stretches S–S symmetrically"}, {"frequency_cm-1": 462, "symmetry": "B1u (∥ c)", "relative_intensity": 7, "raman_active": false, "kinetic_energy": "S 100%", "motion": "stretches S–S symmetrically"}]}, "structure": {"cell": {"a": 12.203, "b": 8.611, "c": 8.334}, "sites": [["Ba", "8d", 0.1878, 0.0067, 0.1431], ["Hg", "4c", 0.4915, 0.25, 0.9845], ["S", "4c", 0.1771, 0.25, 0.4448], ["S", "4c", 0.3056, 0.25, 0.9097], ["S", "4c", 0.4725, 0.25, 0.4296], ["S", "8d", 0.068, 0.5499, 0.8024]], "relaxed_in": "r²SCAN+rVV10", "starting_structure": "a measured one from the Crystallography Open Database"}, "ground_state": {"method": "r²SCAN+rVV10", "program": "dft", "energy_above_hull_meV_per_atom": 0, "magnetic_order": "none"}, "notes_on_the_results": {"notes": ["The second strongest line, at 200 cm⁻¹, is 99% as strong as the strongest, so a small error could make them change places.", "The Born charges, as means over directions and each element's atoms, are 2.64 for Ba, 1.40 for Hg and −1.34 for S. A line's dipole needn't follow from the mean Born charges, since their principal values run from 0.68 to 2.34 for Hg and from −2.14 to 1.02 for S."]}, "run_times": {"this_property": ["r²SCAN+rVV10 finite-difference Γ-point phonons with their ground state (32 atoms, 24 k-points): 6.6 min on 16 vCPUs (Intel Xeon).", "r²SCAN DFPT permittivity and Born charges with their ground state (32 atoms, 24 k-points, further k-points of its own for the field's response): 46 s on 16 vCPUs (AMD EPYC).", "Together these used 2.0 vCPU-hours."]}}